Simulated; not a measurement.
{"formula": "SrHgAl", "space_group": "Imm2", "property": "Bader charges", "method": {"name": "r²SCAN, with Bader's analysis of the density", "program": "our DFT code", "known_error": "In our tests on over 100 crystals, our DFT code's and VASP's mean charges of an element differed by 0.01 e in the median, and by about 0.3 e at most, in perchlorates, where our DFT code's match a calculation with all the electrons."}, "notes": ["A Bader charge is not an oxidation state: in a salt it's usually smaller, and in an alloy it also counts how the atoms share the space.", "Our own script averages the atoms' charges, and gives any maximum of the density on a bond between two like atoms of a non-metal or metalloid to those atoms.", "Electrons between the atoms, as in an electride, count as an atom's unless the density has a maximum there.", "The values leave out spin–orbit coupling."], "structure": {"cell": {"a": 4.815, "b": 7.862, "c": 8.313}, "sites": [["Sr", "2a", 0, 0, 0], ["Sr", "2b", 0, 0.5, 0.0753], ["Hg", "4d", 0, 0.2212, 0.3756], ["Al", "4d", 0, 0.3179, 0.7079]], "relaxed_in": "r²SCAN", "starting_structure": "a calculated one from the Alexandria database"}, "values": {"mean_charges_e": {"Sr": 1.35, "Hg": -1.52, "Al": 0.17}, "mean_basin_volumes_Å3": {"Sr": 20.0, "Hg": 36.5, "Al": 22.2}}, "ground_state": {"method": "r²SCAN", "program": "our DFT code", "energy_above_hull_meV_per_atom": 0, "magnetic_order": "none"}, "run_times": {"this_property": ["Our DFT code, r²SCAN single point with Bader charges (6 atoms, 576 k-points): 15 s on 4 vCPUs (AMD EPYC)."]}}